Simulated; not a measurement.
{"formula": "MnInTiSe3", "space_group": "P2_1/m", "property": "electric field gradients and quadrupole couplings", "method": {"name": "r²SCAN", "program": "dft", "known_error": "In our tests on 74 crystals, none a known magnet or with a U, 83 quadrupole couplings lay typically 10% from the measured ones, but small ones can be far off, and in four salts with nearly degenerate d orbitals Fe's Mössbauer splittings were mostly 1.6 to 3 times too large."}, "notes": ["The gradients are for atoms at rest. Vzz is the tensor's principal value of largest size. A coupling is the size of eQVzz/h, for the isotope's tabulated quadrupole moment Q (Stone, IAEA, INDC(NDS)-0833, 2021). A site's number counts its element's sites in the structure's order.", "Spin–orbit coupling is left out, which can move the gradients at and beside In. In our tests it moved some heavy elements' by next to nothing, and Bi's in Bi₂Se₃ by over half.", "The gradients are those of the magnetic state, whose order, uneven filling of the orbitals or slight distortion can give a site a gradient or an asymmetry that the structure's symmetry forbids. Where it makes a site's atoms differ, the largest is given. An NQR line leaves out the hyperfine field of that order, which would split it.", "The remaining notes are on the crystal's structure and ground state.", "r²SCAN can choose the wrong magnetic order, or give one to a crystal that really has none."], "caution": "The crystal's structure or ground state is in some doubt; see the notes after the results.", "values": {"sites": {"Mn": {"Vzz_1e21_V_per_m2": 3.75, "asymmetry": 0.59, "isotope": "55Mn", "quadrupole_coupling_size_MHz": 29.9, "highest_NQR_line_MHz": 8.47}, "In": {"Vzz_1e21_V_per_m2": -2.77, "asymmetry": 0.71, "Vzz_axis": "at 31° to its shortest bond (to Se)", "isotope": "115In", "quadrupole_coupling_size_MHz": 51.7, "highest_NQR_line_MHz": 8.25}, "Ti": {"Vzz_1e21_V_per_m2": 3.54, "asymmetry": 0.63, "isotope": "49Ti", "quadrupole_coupling_size_MHz": 21.2, "highest_NQR_line_MHz": 4.34}, "Se1": {"Vzz_1e21_V_per_m2": -3.68, "asymmetry": 0.14}, "Se2": {"Vzz_1e21_V_per_m2": -1.99, "asymmetry": 0.49}}}, "structure": {"cell": {"a": 3.824, "b": 10.267, "c": 7.362, "beta": 103.68}, "sites": [["Mn", "2e", 0.4971, 0.25, 0.9081], ["In", "2e", 0.7788, 0.25, 0.4859], ["Ti", "2a", 0, 0, 0], ["Se", "2e", 0.0904, 0.25, 0.1296], ["Se", "4f", 0.3709, 0.0388, 0.7497]], "relaxed_in": "r²SCAN", "starting_structure": "a calculated one from the Alexandria database"}, "ground_state": {"method": "r²SCAN", "program": "dft", "energy_above_hull_meV_per_atom": 86, "magnetic_order": "antiferromagnetic"}, "notes_on_the_results": {"notes": ["By Löwdin's projections, In's p orbital along the axis of Vzz holds 0.39 electrons, and the two across it 0.32 each on average. These counts move charge from anions to cations, so they compare only between sites with like neighbours, and to about 0.03 electron. In our tests an imbalance of under 0.2 electron followed the gradient poorly.", "The remaining notes are on the crystal's structure and ground state.", "The crystal's relaxation began in space group Cmcm with 12 atoms in the primitive cell, and didn't keep that symmetry.", "Without a U, the gap in r²SCAN of a compound with moments on an open d shell can be several times too narrow."]}, "run_times": {"this_property": ["r²SCAN single point with electric field gradients (24 atoms, 240 k-points, spin-polarised): 5.0 min on 16 vCPUs (AMD EPYC).", "r²SCAN single point (24 atoms, 240 k-points, spin-polarised): 5.8 min on 16 vCPUs (AMD EPYC).", "Together these used 2.9 vCPU-hours."]}}